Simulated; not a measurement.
{"subject": "Diffusion of one Al adatom on monolayer WSe₂ under 3% of biaxial tension", "series": ["Adatoms on monolayer WSe₂ under 3% of biaxial tension, in which the adatom changes", "Al adatoms on monolayer WSe₂, under strain, in which the biaxial strain changes"], "substrate": "The cell has W₁₆Se₃₂ and one adatom, in 13.59 × 13.59 Å at 60°, and is 18.8 Å high. The sheet is free-standing, with no atom held, and its unstrained r²SCAN+rVV10 lattice constant is 3.299 Å. The clean slab was relaxed in each semilocal method, also from one random shake, which found nothing lower by over 0.02 eV.", "method": {"r²SCAN+rVV10": "Plane-wave PAW in the DFT code, with a cutoff of 450 eV (the middle of a smooth one), 2 × 2 k-points centred on Γ, Gaussian smearing of 0.01 eV extrapolated to zero, and a dipole correction. Spin is collinear, with a free moment. Each site and saddle is converged to 0.03 eV/Å on DFT's own forces, and each saddle's DFT curvature along its path is negative or nearly zero, unless a doubt says otherwise. Forces had an SCF tolerance of 1e-6 eV an atom, which is looser than the default. Each energy had the default, and the program's search for lower electronic states.", "rev-vdW-DF2": "Converged in the same way at its own lattice constant (+0.2%), with a cutoff of 420 eV. Its points began at r²SCAN+rVV10's, and it had no search of its own for other sites or paths.", "PBEsol": "Converged in the same way at its own lattice constant (-0.9%), with a cutoff of 420 eV. Its points began at r²SCAN+rVV10's, and it had no search of its own for other sites or paths.", "HSE06+D3(BJ)": "Single points on r²SCAN+rVV10's structures, at 420 eV, with the search for lower electronic states. D3 has its published weights, under which its coefficients can jump along a path, so the barriers are HSE06's without it. Only each route's highest saddle was repeated.", "search": "The learned potential PET-MAD-S v1.6.0, corrected to this case's 20 r²SCAN+rVV10 points, proposed the structures. From 7 unlike places it found 2 sites and traced 2 paths between sites. Exchange with the surface's atoms isn't covered. Every energy here is DFT's, but which sites a saddle joins, and the stability of each point in other directions, rest on that corrected potential.", "left_out": "The energies have no zero-point or thermal part, and no spin–orbit coupling. The cell is neutral, and the surface has no defects but those named."}, "known_errors": ["Against 87 measured barriers on flat faces, mostly of metals, r²SCAN+rVV10's median error is 26% (0.08 eV), more often too high than too low, which misses our mark of 20%. Between cases that share an adatom or a substrate and differ by over 0.1 eV, it has the right order in 169 of 186 pairs, with a mean error of 47% of the mean difference. The measurements have errors too, and those of different laboratories sometimes differ severalfold. Only 9 of them aren't on metals (Ge(001), Si(001), TiO2(110), graphene), and there the median error is 31% (0.09 eV), or 26% in PBEsol.", "Against 26 measured adsorption energies of metal atoms, nearly all on metals, r²SCAN+rVV10's median error is 26% (0.53 eV; always guessing the measured median gives 15%), and it binds too strongly in 21. That misses our mark of 10%.", "A harder search from other starts, begun on another potential, was made for 10 random cases of this sort. It changed 1 of 8 barriers by over 0.03 eV (+0.03 eV), and 1 more had a value in only one of the searches. Rearranged structures are only met by chance, and it met one over 0.1 eV below the usual search's lowest in none of those cases. In one its lowest site was 0.4 eV (15%) higher.", "In 5 random cases on sheets, a wider cell changed barriers by a mean of 0.01 eV (2% of their mean size) and at most 0.02 eV, and adsorption energies by a mean of 0.03 eV (1% of their mean size) and at most 0.08 eV. In 1 case the larger cell gave no barrier."], "meanings": "An adsorption energy is from the clean slab and the free atom, and is negative where the atom binds. A barrier for hopping is the highest saddle on the lowest route that was found from the adatom's lowest site to a copy of it, less that site's energy. A structure counts as rearranged, and not as a site, if an atom of the slab has left its place, or if the adatom lies over 2 Å below where it would touch the slab from above (by covalent radii).", "doubts": ["Some of these results are doubtful; see the notes after them."], "energies_eV": {"barrier for hopping, in the easiest direction": {"r²SCAN+rVV10": 0.332, "rev-vdW-DF2": 0.278, "PBEsol": 0.324, "HSE06": 0.332}, "adsorption energy": {"r²SCAN+rVV10": -1.313, "rev-vdW-DF2": -1.277, "PBEsol": -1.405, "HSE06+D3(BJ)": -1.499}}, "agreement_between_methods": ["The barrier for hopping spans 0.054 eV among these 4 methods, or 17% of their mean size.", "The adsorption energy spans 0.222 eV among these 4 methods, or 16% of their mean size.", "They agree on the sign of each energy that more than one of them gives."], "rates_per_second": {"about": "At 25, 100, 250 and 400 °C, for crossing one copy of that saddle from the site that its barrier counts from, by transition-state theory with no tunnelling or recrossing. Every method takes r²SCAN+rVV10's prefactors, which treat the adatom alone, on a held slab, as a quantum harmonic oscillator. The prefactors haven't been checked against measurements, and an error of 0.1 eV in a barrier changes a rate 49-fold at 25 °C and 5.6-fold at 400 °C.", "hopping, in the easiest direction": {"prefactor": "5.3e12, 5.3e12, 5.2e12, 5.2e12 (from vibrations of 4.3, 4.3 and 5.6 THz at the site, and 3.7 and 5.3 THz across the saddle)", "r²SCAN+rVV10": "1.3e7, 1.7e8, 3.3e9, 1.7e10", "rev-vdW-DF2": "1.1e8, 9.2e8, 1.1e10, 4.3e10", "PBEsol": "1.8e7, 2.2e8, 3.9e9, 1.9e10", "HSE06": "1.3e7, 1.7e8, 3.3e9, 1.7e10", "fastest_over_slowest": "8.2, 5.4, 3.3, 2.5"}}, "routes_in_r²SCAN+rVV10": {"barrier for hopping, in the easiest direction": "Routes of this height span the whole plane. On the corrected potential one of them has 2 moves, of 2.0 and 2.0 Å, and advances by (-3.4, 0.0) Å."}, "sites_and_saddles_in_r²SCAN+rVV10": {"lowest site": {"place": "the site above W", "nearest_neighbours_A": "3 Se at 2.70, 1 W at 3.37", "height_over_the_clean_slab's_outermost_atom_A": 1.79, "most_displaced_atom_of_the_slab": "Se, by 0.06 Å", "adatom's_Bader_charge_e": 0.89, "adatom's_Hirshfeld_moment_muB": -0.01, "cell's_moment_muB": 1.0, "atoms_around_the_adatom_A": "Al 0.00 0.00 0.00; Se 0.00 -2.02 -1.79; Se 1.75 1.01 -1.79; Se -1.75 1.01 -1.79; W -0.01 0.00 -3.37; Se 3.42 -1.98 -1.78; Se -3.43 -1.98 -1.78; Se 0.00 3.96 -1.78"}, "saddle of the hop": {"energy_over_the_lowest_site_eV": 0.332, "place": "0.6 Å from a hexagon's centre", "nearest_neighbours_A": "2 Se at 2.69, 1 Se at 3.22", "height_over_the_clean_slab's_outermost_atom_A": 2.0, "most_displaced_atom_of_the_slab": "W, by 0.05 Å", "adatom's_Bader_charge_e": 0.84, "adatom's_Hirshfeld_moment_muB": 0.02, "cell's_moment_muB": 1.0, "adatom's_rough_share_of_the_motion_along_the_path": 0.95, "atoms_around_the_adatom_A": "Al 0.00 0.00 0.00; Se -1.73 -0.40 -2.02; Se 1.73 -0.40 -2.02; Se 0.00 2.54 -1.98; W 0.00 -1.41 -3.62; Se 0.00 -3.37 -1.98"}, "other site 1": {"energy_over_the_lowest_site_eV": 0.299, "place": "a hexagon's centre", "nearest_neighbours_A": "3 Se at 2.76", "height_over_the_clean_slab's_outermost_atom_A": 1.92, "most_displaced_atom_of_the_slab": "W, by 0.04 Å", "adatom's_Bader_charge_e": 0.87, "adatom's_Hirshfeld_moment_muB": 0.0, "cell's_moment_muB": 1.0, "atoms_around_the_adatom_A": "Al 0.00 0.00 0.00; Se 1.72 -0.99 -1.92; Se -1.72 -0.99 -1.92; Se 0.00 1.98 -1.92; W -1.71 0.99 -3.54; W 0.00 -1.98 -3.54; W 1.72 0.99 -3.54"}}, "clean_surface": {"band_edges_on_a_Γ_centred_3x3_mesh_from_the_vacuum_eV": {"r²SCAN+rVV10": [-5.46, -4.14], "HSE06+D3(BJ)": [-5.61, -3.97]}, "the_same_at_the_k_points_of_the_adatom's_runs,_which_can_miss_the_edges": {"r²SCAN+rVV10": [-5.46, -3.9], "HSE06+D3(BJ)": [-5.64, -3.7]}}, "free_atom": {"moment_muB": {"r²SCAN+rVV10": 1.0, "rev-vdW-DF2": 1.0, "PBEsol": 1.0, "HSE06+D3(BJ)": 1.0}}, "notes_on_the_results": {"doubts": ["In r²SCAN+rVV10 the lowest site, saddle of the hop and other site 1 have partly filled or nearly touching levels, so the energy and moment there may depend on the cell and the k-mesh, and no polaron was sought.", "For the lowest site and saddle of the hop, the program warned in HSE06+D3(BJ) of excitonic instability.", "In HSE06+D3(BJ) the lowest site and saddle of the hop have partly filled or nearly touching levels, so the energy and moment there may depend on the cell and the k-mesh, and no polaron was sought."]}, "run_times": ["r²SCAN+rVV10 scan of a sheet's lattice constant in the DFT code (3 atoms): 15 s on 8 vCPUs (AMD EPYC).", "r²SCAN+rVV10 relaxation of a clean slab (48 atoms): 186 s on 16 vCPUs (AMD EPYC).", "search for sites and paths on the learned potential PET-MAD-S v1.6.0 (49 atoms): 78 s on 8 vCPUs (AMD EPYC).", "r²SCAN+rVV10 single points that steer the search in the DFT code, 5 runs (49 atoms): 13 to 26 s each on one H100.", "search for sites and paths on the learned potential PET-MAD-S v1.6.0, corrected to the DFT points so far, 3 runs (49 atoms): 65 to 213 s each on 8 vCPUs (AMD EPYC, Intel Xeon).", "r²SCAN+rVV10 points that settle a minimum, and its search for lower states, in the DFT code, 2 runs (49 atoms): 34 to 57 s each on one H100.", "r²SCAN+rVV10 points that settle a saddle, and its search for lower states, in the DFT code (49 atoms): 48 s on one H100.", "r²SCAN+rVV10 single point of a clean slab, with the search for lower states, in the DFT code (48 atoms): 352 s on 16 vCPUs (Intel Xeon).", "r²SCAN+rVV10 states of a free atom in the DFT code (1 atoms): 222 s on 8 vCPUs (AMD EPYC).", "r²SCAN+rVV10 single point of a clean slab, for its band edges, in the DFT code (48 atoms): 9 s on one H200.", "r²SCAN+rVV10 single points for the adatom's vibrations in the DFT code, 2 runs (49 atoms): 22 to 33 s each on one H100.", "rev-vdW-DF2 scan of a sheet's lattice constant in the DFT code (3 atoms): 22 s on 8 vCPUs (AMD EPYC).", "rev-vdW-DF2 relaxation of a clean slab, 2 runs (48 atoms): 13 to 69 s each on 16 vCPUs (AMD EPYC).", "rev-vdW-DF2 single point of a clean slab, with the search for lower states, in the DFT code (48 atoms): 51 s on 16 vCPUs (AMD EPYC).", "rev-vdW-DF2 states of a free atom in the DFT code (1 atoms): 147 s on 8 vCPUs (AMD EPYC).", "rev-vdW-DF2 points that settle a minimum, and its search for lower states, in the DFT code, 2 runs (49 atoms): 22 to 31 s each on one H100.", "rev-vdW-DF2 points that settle a saddle, and its search for lower states, in the DFT code (49 atoms): 48 s on one H100.", "PBEsol scan of a sheet's lattice constant in the DFT code (3 atoms): 18 s on 8 vCPUs (AMD EPYC).", "PBEsol relaxation of a clean slab, 2 runs (48 atoms): 8 to 54 s each on 16 vCPUs (AMD EPYC).", "PBEsol single point of a clean slab, with the search for lower states, in the DFT code (48 atoms): 47 s on 16 vCPUs (AMD EPYC).", "PBEsol states of a free atom in the DFT code (1 atoms): 65 s on 8 vCPUs (AMD EPYC).", "PBEsol points that settle a minimum, and its search for lower states, in the DFT code, 2 runs (49 atoms): 26 to 30 s each on one H100.", "PBEsol points that settle a saddle, and its search for lower states, in the DFT code (49 atoms): 56 s on one H100.", "HSE06+D3(BJ) single point of a clean slab, with the search for lower states, in the DFT code (48 atoms): 40 s on one H200.", "HSE06+D3(BJ) states of a free atom in the DFT code (1 atoms): 56 s on 8 vCPUs (AMD EPYC).", "HSE06+D3(BJ) single point of a clean slab, for its band edges, in the DFT code (48 atoms): 11 s on one H200.", "HSE06+D3(BJ) single points, with the search for lower states, in the DFT code (49 atoms): 86 s on one H100."]}